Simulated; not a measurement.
{"formula": "SrFe2I8", "space_group": "C2/m", "property": "effective masses", "method": {"name": "r²SCAN+U+rVV10 without spin–orbit coupling or phonons, as the bare bands' conductivity masses, averaged over each edge's carriers at 300 K", "program": "The DFT code and BoltzTraP2 26.3.1"}, "notes": ["A carrier's mass is the harmonic mean over directions.", "The distance to the next band is the least at one k-point, among the states within 0.1 eV of the edge.", "Spin–orbit coupling on its heavy atoms can change the masses markedly.", "The moments are held in their order, which a real crystal may have lost at 300 K. Another order, even of nearly the same energy, can halve or double a heavy mass.", "These masses can depend strongly on the U, and with the same U two codes differed by a quarter in one of our tests. Real carriers in such a crystal may hop as small polarons, which are left out.", "The remaining notes are on the crystal's structure and ground state.", "In our tests on five chlorides and bromides, the gap in r²SCAN with a U was up to 1.5 eV too narrow.", "r²SCAN+U+rVV10 can choose the wrong magnetic order, or give one to a crystal that really has none."], "caution": "Some of these results are doubtful; see the notes after them.", "values": {"electron_mass_mₑ": 5.6, "electron_masses_by_direction_mₑ": {"along b": 2.1, "at 12° from a": 33, "at 12° from the normal to the ab plane": 41}, "electron_density_of_states_mass_mₑ": 7.2, "effective_density_of_conduction_states_at_300_K_per_cm3": 4.9e+20, "distance_to_the_next_conduction_band_of_its_spin_eV": 0.01, "hole_mass_mₑ": 3.2, "hole_masses_by_direction_mₑ": {"along b": 1.3, "at 11° from the normal to the ab plane": 9.3, "at 11° from a": 26}, "hole_density_of_states_mass_mₑ": 3.7, "effective_density_of_valence_states_at_300_K_per_cm3": 1.8e+20, "distance_to_the_next_valence_band_of_its_spin_eV": 0.02}, "structure": {"cell": {"a": 15.408, "b": 8.549, "c": 7.165, "beta": 94.79}, "sites": [["Sr", "2a", 0, 0, 0], ["Fe", "4i", 0.178, 0, 0.6293], ["I", "4i", 0.1817, 0, 0.2709], ["I", "4i", 0.3329, 0, 0.7695], ["I", "8j", 0.0938, 0.2444, 0.7308]], "relaxed_in": "r²SCAN+U+rVV10 (U = 2.5 eV on Fe)", "starting_structure": "a calculated one from the Alexandria database"}, "ground_state": {"method": "r²SCAN+U+rVV10", "program": "dft", "energy_above_hull_meV_per_atom": 89, "magnetic_order": "antiferromagnetic"}, "notes_on_the_results": {"notes": ["HSE06 puts a band edge in another valley, so the masses may differ from these.", "The magnetic cell is twice as large as the crystal's primitive cell. That folds the bands, so the next band can be the same one, brought from another wavevector.", "The remaining notes are on the crystal's structure and ground state.", "The crystal's relaxation moved far from the starting structure."], "on_the_method": {"known_error": "We have no test on magnets or on bands as narrow as its electrons' and holes', whose masses depend strongly on the functional and the U, and whose real carriers often hop as small polarons."}}, "run_times": {"this_property": ["r²SCAN+U+rVV10 single point with band energies, 5 runs (22 atoms, 48 k-points, spin-polarised): from 69 s (bands at 22 k-points) to 9.4 min (bands at 320 k-points) on 16 vCPUs (Intel Xeon), summing to 27 min.", "BoltzTraP2, band interpolation and Boltzmann transport (22 atoms, 38 bands, 403 irreducible k-points): 7 s on 4 vCPUs (AMD EPYC).", "Together these used 7.3 vCPU-hours."]}}